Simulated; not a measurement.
{"material": "amorphous Hf₀.₆Sc₀.₄O₁.₈ on monolayer MoTe₂", "family": "amorphous insulators on monolayer channels", "design": {"channel": "MoTe2", "host": "Hf", "guest": "Sc", "share": 0.4, "nitrogen": 0}, "what": "one periodic stack of amorphous Hf₀.₆Sc₀.₄O₁.₈ and monolayer MoTe₂, with two interfaces", "formula": "Hf30Mo12Sc20H8O94Te24", "method": "A stack is periodic, with one perfect trigonal prismatic sheet of 12 formula units between the two faces of a film of the insulator. The film was melted and quenched alone by the learned potential PET-MAD, with every mass set to 25 u, and four hydrogens on each face, which extra anions balance (two H₂O in an oxide). Restraints kept it within 21 Å, the anions apart, and each hydrogen on an anion near its face. That potential, with D3's dispersion, laid the sheet on the film and set the stack's height. Then r²SCAN+rVV10 relaxed its atoms for up to about eight steps at Γ, and r²SCAN at one other k-point lined up the sheet and the film's middle by the potentials at their atoms. The insulator's edges are medians over 6 cells of the glass alone, which PET-MAD quenched and r²SCAN relaxed. They are from PBE0 with 1/ε∞ of exact exchange, in one snapshot of PET-MAD's zero-point and 300 K vibrations. The sheet is cut from the 2H crystal, as r²SCAN+rVV10 relaxes that. Its edges are the free sheet's in HSE06, each moved as spin–orbit coupling moves r²SCAN's. The code is our DFT code, but for the crystal, the spin–orbit shifts and the glass's ε∞, which are VASP's.", "check_against_measurements": {"summary": "This method failed its check, against 20 barriers for holes by photoemission on MoS₂ and WS₂ of one or more layers. A change of insulator was 1.31 eV off (root mean square), where 0.5 was allowed and predicting no change gives 1.28. The values were 1.0 eV off, and the worst, one each of TiO₂ and ZnO, 2.5 eV. Three changes of channel on silica were 0.95 eV off, against 0.57. Six conduction edges by internal photoemission were from 0.4 eV too low to 1.4 eV too high. These figures are from before hydrogen was tethered to the anions in the melt. The channel's gap, which the barrier for electrons subtracts, is unchecked, as are the density, the permittivity and the bonds.", "properties": {}}, "caveats": ["The barriers rest on the dipoles of the film's faces, which the potential and the assumed amount of hydrogen set, and the standard errors leave that out. The potential feels no long-range field, and nothing keeps a film unpolarised. So a stack's barriers are for the film's middle, between faces whose own can differ by 2 eV. An insulator that is grown on a sheet may meet it quite differently, and its screening of the sheet's gap isn't included.", "A stack has a gap if r²SCAN gives it over 0.3 eV at its one k-point. The others are averaged in, and the mean is unsound if they are the majority.", "By our own rule, a cell is partly crystallised if its cations' strongest Bragg peak is over half a perfect crystal's. Glassy ones have 0.15 to 0.4 of it, and some lie between.", "The hybrid's gaps of these glasses can miss those of real films by about 2 eV either way. Silica's is 9.9 eV against a measured 8.9 (Afanas'ev and Stesmans, 2000).", "The quick quench leaves defects in some films, such as molecules of water, or silicon with under four anions."], "this_stack": {"electron_barrier_ev": 1.968, "hole_barrier_ev": 2.732, "r2scan_gap_at_one_k_point_ev": 1.523}, "mean_of_all_stacks": {"electron_barrier_ev": 2.076, "hole_barrier_ev": 2.625, "percent_with_a_gap": 100.0}, "partly_crystallised": false, "strongest_bragg_peak_of_the_cations": 0.232, "closest_pair_across_without_hydrogen": {"atoms": "Te–O", "angstrom": 3.16}, "hydrogens_on_no_anion": 0, "oxygens_with_two_or_more_hydrogens": 0, "quench_ps": 14.4, "structure_from_learned_potential": {"lattice_angstrom": [[12.271, 0.0, 0.0], [-6.135, 10.627, 0.0], [0.0, 0.0, 23.837]], "sites_fractional": [["Mo", 0.1502, 0.671, 0.0812], ["Te", 0.8172, 0.3375, 0.0039], ["Te", 0.8141, 0.3368, 0.1538], ["Mo", 0.318, 0.0044, 0.0814], ["Te", 0.9846, 0.6721, 0.0054], ["Te", 0.9827, 0.6697, 0.1564], ["Mo", 0.1491, 0.1706, 0.0814], ["Te", 0.8171, 0.8382, 0.0061], ["Te", 0.8166, 0.8381, 0.1569], ["Mo", 0.3171, 0.5048, 0.0815], ["Te", 0.9811, 0.17, 0.0065], ["Te", 0.9826, 0.1717, 0.1563], ["Mo", 0.4828, 0.8375, 0.0807], ["Te", 0.1509, 0.5045, 0.0057], ["Te", 0.1496, 0.5041, 0.1565], ["Mo", 0.484, 0.3372, 0.081], ["Te", 0.1505, 0.0031, 0.0068], ["Te", 0.1501, 0.0042, 0.1566], ["Mo", 0.6504, 0.6716, 0.0812], ["Te", 0.3162, 0.3371, 0.0065], ["Te", 0.3169, 0.3373, 0.1563], ["Mo", 0.8155, 0.0042, 0.0814], ["Te", 0.4836, 0.6705, 0.0058], ["Te", 0.4839, 0.6716, 0.1566], ["Mo", 0.6489, 0.1699, 0.0792], ["Te", 0.3167, 0.8376, 0.0055], ["Te", 0.3161, 0.8365, 0.1569], ["Mo", 0.8169, 0.505, 0.0796], ["Te", 0.4825, 0.1703, 0.0045], ["Te", 0.4848, 0.1712, 0.1561], ["Mo", 0.983, 0.8372, 0.0816], ["Te", 0.6492, 0.5044, 0.0052], ["Te", 0.651, 0.5045, 0.1558], ["Mo", 0.983, 0.338, 0.0805], ["Te", 0.65, 0.0031, 0.0047], ["Te", 0.6484, 0.0046, 0.1555], ["O", 0.433, 0.728, 0.5024], ["Sc", 0.8764, 0.9715, 0.315], ["Hf", 0.1604, 0.2283, 0.8243], ["Hf", 0.0258, 0.363, 0.4734], ["O", 0.86, 0.0717, 0.3844], ["O", 0.6373, 0.5496, 0.3717], ["O", 0.3478, 0.3505, 0.8575], ["O", 0.9747, 0.9807, 0.4794], ["Hf", 0.8487, 0.1987, 0.3239], ["O", 0.5154, 0.5773, 0.6336], ["Hf", 0.8773, 0.4632, 0.6307], ["Sc", 0.3976, 0.4798, 0.791], ["O", 0.2, 0.6837, 0.7411], ["O", 0.3524, 0.7076, 0.6177], ["Sc", 0.6924, 0.2589, 0.4224], ["O", 0.0333, 0.4868, 0.7995], ["O", 0.4102, 0.698, 0.3267], ["O", 0.8165, 0.4637, 0.786], ["O", 0.0504, 0.2176, 0.4517], ["O", 0.6763, 0.1723, 0.3426], ["O", 0.3755, 0.9857, 0.7631], ["O", 0.8282, 0.2383, 0.4584], ["Sc", 0.6997, 0.7043, 0.7794], ["Hf", 0.0051, 0.5143, 0.3506], ["O", 0.6381, 0.0977, 0.6148], ["Hf", 0.5859, 0.1007, 0.8225], ["Sc", 0.2565, 0.6036, 0.549], ["Hf", 0.6487, 0.7161, 0.4018], ["Hf", 0.8708, 0.8017, 0.5074], ["O", 0.111, 0.1639, 0.902], ["O", 0.0414, 0.1277, 0.6315], ["O", 0.1847, 0.7301, 0.5225], ["O", 0.8543, 0.8933, 0.7934], ["O", 0.8084, 0.412, 0.3765], ["O", 0.8202, 0.6009, 0.4957], ["Sc", 0.5205, 0.9218, 0.4657], ["Sc", 0.6281, 0.3546, 0.7592], ["Hf", 0.2656, 0.763, 0.3285], ["Sc", 0.0297, 0.9338, 0.7627], ["O", 0.1697, 0.2549, 0.5484], ["O", 0.2326, 0.0618, 0.5759], ["O", 0.4685, 0.2494, 0.5617], ["O", 0.3338, 0.2928, 0.6345], ["O", 0.6767, 0.017, 0.5118], ["O", 0.6252, 0.519, 0.7398], ["Hf", 0.7953, 0.8848, 0.6427], ["O", 0.9003, 0.2352, 0.741], ["O", 0.9918, 0.1674, 0.296], ["Hf", 0.8635, 0.324, 0.8017], ["O", 0.0143, 0.77, 0.7765], ["O", 0.6935, 0.2341, 0.7482], ["O", 0.6829, 0.0231, 0.791], ["O", 0.4415, 0.9209, 0.3079], ["O", 0.6324, 0.3918, 0.4476], ["O", 0.792, 0.0177, 0.69], ["O", 0.5156, 0.0671, 0.4247], ["Hf", 0.3471, 0.1358, 0.7694], ["O", 0.3428, 0.0944, 0.2968], ["Hf", 0.3881, 0.1571, 0.6352], ["O", 0.3784, 0.9776, 0.6312], ["O", 0.1918, 0.6019, 0.3752], ["O", 0.3771, 0.2913, 0.475], ["O", 0.4519, 0.2145, 0.3887], ["O", 0.2712, 0.2815, 0.3675], ["O", 0.5592, 0.5003, 0.5408], ["O", 0.7479, 0.0261, 0.2855], ["O", 0.2372, 0.0804, 0.6958], ["Hf", 0.3606, 0.3521, 0.5522], ["Hf", 0.1826, 0.2212, 0.6887], ["O", 0.9849, 0.6241, 0.5934], ["O", 0.0271, 0.8557, 0.5637], ["O", 0.939, 0.845, 0.2961], ["O", 0.3562, 0.5132, 0.5528], ["Hf", 0.7818, 0.5497, 0.4083], ["O", 0.0509, 0.126, 0.7536], ["Hf", 0.9893, 0.6077, 0.51], ["O", 0.6822, 0.7473, 0.4913], ["O", 0.1954, 0.869, 0.3656], ["O", 0.3567, 0.5788, 0.73], ["O", 0.4842, 0.8705, 0.6909], ["O", 0.3102, 0.2897, 0.7572], ["Sc", 0.4635, 0.3898, 0.4061], ["O", 0.4882, 0.2363, 0.704], ["Sc", 0.9698, 0.7614, 0.6407], ["Hf", 0.4785, 0.7014, 0.6759], ["O", 0.4643, 0.5675, 0.4178], ["O", 0.1993, 0.4051, 0.7983], ["Sc", 0.217, 0.8882, 0.5808], ["O", 0.5798, 0.8435, 0.4068], ["O", 0.5101, 0.2239, 0.815], ["O", 0.7367, 0.231, 0.8606], ["O", 0.9954, 0.5082, 0.4464], ["O", 0.8612, 0.2834, 0.6273], ["O", 0.3768, 0.9622, 0.5152], ["O", 0.6644, 0.7467, 0.7029], ["O", 0.7801, 0.7112, 0.6061], ["Hf", 0.6661, 0.5646, 0.6573], ["O", 0.9227, 0.3774, 0.2843], ["Sc", 0.0067, 0.8273, 0.374], ["Sc", 0.0415, 0.2969, 0.6032], ["O", 0.3466, 0.808, 0.4173], ["O", 0.0399, 0.7739, 0.4598], ["Hf", 0.1598, 0.4951, 0.7369], ["Hf", 0.8535, 0.055, 0.7726], ["Hf", 0.3091, 0.8524, 0.7055], ["Hf", 0.5402, 0.6563, 0.5496], ["Sc", 0.2589, 0.1082, 0.3693], ["Hf", 0.9841, 0.6038, 0.7538], ["O", 0.6908, 0.4273, 0.6248], ["O", 0.9551, 0.1977, 0.8385], ["Hf", 0.7553, 0.1982, 0.5481], ["Sc", 0.5904, 0.8866, 0.323], ["O", 0.15, 0.3687, 0.6753], ["O", 0.1872, 0.0674, 0.8136], ["O", 0.2556, 0.0346, 0.4488], ["O", 0.9395, 0.8846, 0.6844], ["Sc", 0.491, 0.0897, 0.3407], ["Sc", 0.864, 0.0712, 0.4707], ["O", 0.215, 0.5024, 0.4672], ["Hf", 0.4334, 0.1527, 0.4803], ["O", 0.153, 0.8192, 0.6587], ["Sc", 0.7469, 0.1563, 0.6869], ["O", 0.8332, 0.7587, 0.416], ["O", 0.621, 0.2192, 0.5075], ["Sc", 0.508, 0.9205, 0.6054], ["O", 0.9249, 0.1989, 0.5387], ["Sc", 0.6587, 0.4069, 0.5343], ["O", 0.0761, 0.4525, 0.5552], ["O", 0.5468, 0.6341, 0.8174], ["Hf", 0.3473, 0.6368, 0.4233], ["O", 0.0673, 0.0342, 0.3625], ["O", 0.8667, 0.9408, 0.5665], ["Hf", 0.231, 0.8599, 0.4536], ["Hf", 0.0848, 0.2131, 0.3713], ["O", 0.1153, 0.6472, 0.2874], ["O", 0.0073, 0.4947, 0.6909], ["O", 0.8329, 0.4081, 0.5447], ["Hf", 0.0699, 0.0624, 0.557], ["O", 0.6056, 0.8158, 0.6046], ["O", 0.49, 0.9832, 0.8832], ["O", 0.9426, 0.6432, 0.3602], ["O", 0.863, 0.5995, 0.6876], ["O", 0.009, 0.3397, 0.3747], ["O", 0.7006, 0.8063, 0.3276], ["H", 0.9367, 0.4026, 0.2455], ["H", 0.39, 0.6239, 0.3052], ["H", 0.2958, 0.0351, 0.2677], ["H", 0.8791, 0.7647, 0.2805], ["H", 0.3565, 0.364, 0.8975], ["H", 0.9395, 0.1728, 0.8775], ["H", 0.1411, 0.1082, 0.9132], ["H", 0.4772, 0.8997, 0.8877]]}, "structure_after_r2scan": {"lattice_angstrom": [[12.271, 0.0, 0.0], [-6.135, 10.627, 0.0], [0.0, 0.0, 23.837]], "sites_fractional": [["Mo", 0.1189, 0.6997, 0.0881], ["Te", 0.7857, 0.3686, 0.0103], ["Te", 0.7846, 0.3678, 0.1591], ["Mo", 0.289, 0.0354, 0.0893], ["Te", 0.9544, 0.7022, 0.0118], ["Te", 0.9521, 0.6975, 0.1639], ["Mo", 0.1177, 0.2004, 0.0883], ["Te", 0.7881, 0.8678, 0.0129], ["Te", 0.7871, 0.8687, 0.1633], ["Mo", 0.2871, 0.5357, 0.0873], ["Te", 0.9527, 0.2001, 0.0113], ["Te", 0.9508, 0.2032, 0.1623], ["Mo", 0.4545, 0.8683, 0.0877], ["Te", 0.1214, 0.5362, 0.0111], ["Te", 0.1189, 0.5321, 0.1626], ["Mo", 0.4537, 0.3677, 0.0872], ["Te", 0.1207, 0.0319, 0.0159], ["Te", 0.12, 0.0347, 0.1645], ["Mo", 0.6194, 0.701, 0.0877], ["Te", 0.2847, 0.3665, 0.0129], ["Te", 0.2865, 0.3681, 0.163], ["Mo", 0.7862, 0.0354, 0.0876], ["Te", 0.454, 0.7021, 0.0118], ["Te", 0.4537, 0.7017, 0.1633], ["Mo", 0.6177, 0.1996, 0.0855], ["Te", 0.2868, 0.8683, 0.0132], ["Te", 0.2866, 0.8658, 0.1639], ["Mo", 0.786, 0.5367, 0.0863], ["Te", 0.4507, 0.1998, 0.0109], ["Te", 0.4569, 0.2039, 0.1629], ["Mo", 0.9535, 0.8652, 0.0891], ["Te", 0.6184, 0.5352, 0.0112], ["Te", 0.6198, 0.5347, 0.1628], ["Mo", 0.9539, 0.3684, 0.0856], ["Te", 0.6204, 0.0333, 0.0109], ["Te", 0.6197, 0.0365, 0.1625], ["O", 0.446, 0.725, 0.5], ["Sc", 0.8877, 0.9645, 0.3103], ["Hf", 0.1573, 0.2151, 0.8261], ["Hf", 0.0444, 0.3618, 0.4713], ["O", 0.8742, 0.0701, 0.3792], ["O", 0.6483, 0.5412, 0.3701], ["O", 0.3409, 0.3342, 0.8607], ["O", 0.9805, 0.9744, 0.4789], ["Hf", 0.8629, 0.1933, 0.3169], ["O", 0.5143, 0.5728, 0.6348], ["Hf", 0.8923, 0.4565, 0.6275], ["Sc", 0.3973, 0.4658, 0.7937], ["O", 0.205, 0.6753, 0.7401], ["O", 0.3663, 0.6953, 0.6132], ["Sc", 0.7119, 0.2545, 0.42], ["O", 0.0371, 0.4774, 0.798], ["O", 0.4181, 0.6923, 0.323], ["O", 0.8211, 0.4541, 0.7827], ["O", 0.0682, 0.2182, 0.4463], ["O", 0.6942, 0.1722, 0.3393], ["O", 0.3778, 0.9797, 0.7663], ["O", 0.8495, 0.2397, 0.456], ["Sc", 0.7065, 0.6891, 0.7743], ["Hf", 0.0179, 0.5107, 0.3475], ["O", 0.6503, 0.0795, 0.6099], ["Hf", 0.5912, 0.0984, 0.8222], ["Sc", 0.2697, 0.5987, 0.5448], ["Hf", 0.6579, 0.7067, 0.4], ["Hf", 0.8776, 0.794, 0.5063], ["O", 0.0938, 0.1497, 0.9023], ["O", 0.0504, 0.1237, 0.6309], ["O", 0.1973, 0.7259, 0.5215], ["O", 0.8581, 0.8831, 0.7916], ["O", 0.8218, 0.4089, 0.3743], ["O", 0.8312, 0.5944, 0.4947], ["Sc", 0.5343, 0.9185, 0.4632], ["Sc", 0.6359, 0.3482, 0.7532], ["Hf", 0.2767, 0.7636, 0.3272], ["Sc", 0.0336, 0.926, 0.7618], ["O", 0.1805, 0.2453, 0.546], ["O", 0.2327, 0.0473, 0.577], ["O", 0.4729, 0.2338, 0.5595], ["O", 0.3385, 0.2822, 0.6333], ["O", 0.7006, 0.0156, 0.5018], ["O", 0.6348, 0.5112, 0.7291], ["Hf", 0.7953, 0.8745, 0.6433], ["O", 0.9057, 0.2264, 0.7387], ["O", 0.0045, 0.1571, 0.2906], ["Hf", 0.8676, 0.3137, 0.7997], ["O", 0.0194, 0.7608, 0.7725], ["O", 0.6968, 0.2216, 0.7461], ["O", 0.6865, 0.0149, 0.7931], ["O", 0.4557, 0.9182, 0.3075], ["O", 0.6462, 0.3828, 0.4465], ["O", 0.7971, 0.0108, 0.6896], ["O", 0.5342, 0.0667, 0.4218], ["Hf", 0.3532, 0.1324, 0.77], ["O", 0.355, 0.085, 0.2947], ["Hf", 0.3895, 0.1451, 0.6334], ["O", 0.3783, 0.9657, 0.6314], ["O", 0.2041, 0.6017, 0.373], ["O", 0.3992, 0.2957, 0.4732], ["O", 0.462, 0.2086, 0.3857], ["O", 0.2853, 0.2749, 0.3636], ["O", 0.5795, 0.4918, 0.5556], ["O", 0.7564, 0.0165, 0.2825], ["O", 0.241, 0.0716, 0.6969], ["Hf", 0.3693, 0.3426, 0.5507], ["Hf", 0.1882, 0.2132, 0.6895], ["O", 0.9975, 0.6198, 0.591], ["O", 0.0289, 0.8431, 0.563], ["O", 0.9499, 0.8372, 0.2957], ["O", 0.3719, 0.5056, 0.5459], ["Hf", 0.7929, 0.5431, 0.4072], ["O", 0.0535, 0.1168, 0.7532], ["Hf", 0.0013, 0.6027, 0.5077], ["O", 0.6862, 0.7293, 0.491], ["O", 0.2074, 0.8699, 0.3658], ["O", 0.3614, 0.5696, 0.7336], ["O", 0.4764, 0.8579, 0.6911], ["O", 0.3164, 0.2842, 0.7573], ["Sc", 0.4708, 0.3819, 0.4007], ["O", 0.4918, 0.2252, 0.7012], ["Sc", 0.9686, 0.7498, 0.6406], ["Hf", 0.4812, 0.6924, 0.6792], ["O", 0.4727, 0.5597, 0.4127], ["O", 0.1982, 0.3915, 0.7988], ["Sc", 0.2148, 0.8732, 0.5813], ["O", 0.5824, 0.8287, 0.4039], ["O", 0.5197, 0.226, 0.8117], ["O", 0.7417, 0.227, 0.8598], ["O", 0.0107, 0.5046, 0.444], ["O", 0.8729, 0.2742, 0.6238], ["O", 0.3936, 0.9581, 0.5128], ["O", 0.662, 0.7502, 0.7059], ["O", 0.7804, 0.6998, 0.6079], ["Hf", 0.6586, 0.5383, 0.6452], ["O", 0.9302, 0.3742, 0.2802], ["Sc", 0.0169, 0.8224, 0.3741], ["Sc", 0.0524, 0.2899, 0.602], ["O", 0.3586, 0.807, 0.4152], ["O", 0.0526, 0.7712, 0.4593], ["Hf", 0.1648, 0.4847, 0.7373], ["Hf", 0.8529, 0.0427, 0.7724], ["Hf", 0.3077, 0.8478, 0.7083], ["Hf", 0.5486, 0.6534, 0.5515], ["Sc", 0.2691, 0.0967, 0.3665], ["Hf", 0.9886, 0.5932, 0.7509], ["O", 0.7026, 0.4051, 0.6224], ["O", 0.9528, 0.1896, 0.8366], ["Hf", 0.77, 0.1875, 0.5452], ["Sc", 0.599, 0.8755, 0.3191], ["O", 0.1592, 0.3614, 0.6749], ["O", 0.1915, 0.0614, 0.8141], ["O", 0.2721, 0.0341, 0.4481], ["O", 0.9412, 0.8746, 0.684], ["Sc", 0.5083, 0.089, 0.3378], ["Sc", 0.8806, 0.0718, 0.4641], ["O", 0.2302, 0.5031, 0.4638], ["Hf", 0.451, 0.1507, 0.4769], ["O", 0.1531, 0.8107, 0.6595], ["Sc", 0.7559, 0.1503, 0.6836], ["O", 0.8429, 0.7522, 0.4156], ["O", 0.6368, 0.2115, 0.5065], ["Sc", 0.5044, 0.9062, 0.6067], ["O", 0.9409, 0.19, 0.5363], ["Sc", 0.6745, 0.3967, 0.5327], ["O", 0.091, 0.446, 0.5528], ["O", 0.5587, 0.6097, 0.8165], ["Hf", 0.3632, 0.6373, 0.4195], ["O", 0.0787, 0.0289, 0.3615], ["O", 0.8736, 0.9282, 0.568], ["Hf", 0.245, 0.858, 0.4534], ["Hf", 0.0993, 0.2096, 0.3658], ["O", 0.1252, 0.6494, 0.2866], ["O", 0.0169, 0.4841, 0.6892], ["O", 0.8498, 0.4029, 0.5412], ["Hf", 0.0733, 0.0526, 0.5572], ["O", 0.6125, 0.8117, 0.6042], ["O", 0.485, 0.9931, 0.8835], ["O", 0.9549, 0.6393, 0.3605], ["O", 0.872, 0.585, 0.6835], ["O", 0.0244, 0.3364, 0.3666], ["O", 0.712, 0.7993, 0.3268], ["H", 0.879, 0.3896, 0.2539], ["H", 0.393, 0.6183, 0.3004], ["H", 0.312, 0.0257, 0.2649], ["H", 0.8947, 0.7569, 0.2785], ["H", 0.349, 0.3487, 0.9006], ["H", 0.9349, 0.166, 0.8758], ["H", 0.1242, 0.0967, 0.917], ["H", 0.3982, 0.9301, 0.8879]]}, "definitions": "The barrier for holes is the channel's valence edge less the insulator's, and that for electrons is the insulator's conduction edge less the channel's. By our own rule, the glass's valence edge passes over one filled level for every 20 anions, which in oxides usually puts it 0.2 to 0.7 eV under the highest, and with nitrogen can put it further. Its conduction edge passes over up to as many empty levels that are spread over fewer than ten atoms.", "run_times": ["r²SCAN and HSE06 on the channel in our DFT code, 2 runs (3 to 12 atoms): 17 to 235 s each on 16 vCPUs (AMD EPYC, Intel Xeon).", "melt, quench and vibrations of the glass with PET-MAD, 6 runs (98 atoms): 1,134 to 1,281 s each on 4 vCPUs (Intel Xeon).", "r²SCAN relaxation of the glass in our DFT code, 6 runs (98 atoms): 154 to 332 s each on 16 vCPUs (AMD EPYC, Intel Xeon).", "levels of the glass in our DFT code, once with HSE06 and twice with dielectric-dependent PBE0, 6 runs (98 atoms): 350 to 711 s each on 16 vCPUs (AMD EPYC, Intel Xeon).", "melt and quench of the film with PET-MAD, 16 runs (152 atoms): 2,460 to 2,853 s each on 4 vCPUs (AMD EPYC).", "relaxation of the sheet on the film with PET-MAD and D3, 16 runs (188 atoms): 469 to 1,089 s each on 4 vCPUs (AMD EPYC).", "r²SCAN+rVV10 relaxation of the stack in our DFT code, 16 runs (188 atoms): 131 to 362 s each on 16 vCPUs (AMD EPYC, Intel Xeon)."]}